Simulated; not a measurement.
{"formula": "RbYMnTe3", "space_group": "Cmcm", "property": "effective masses", "method": {"name": "r²SCAN+rVV10 without spin–orbit coupling or phonons, as the bare bands' conductivity masses, averaged over each edge's carriers at 300 K", "program": "The DFT code and BoltzTraP2 26.3.1", "known_error": "We have no test on magnets, whose masses depend strongly on the functional."}, "notes": ["A carrier's mass is the harmonic mean over directions.", "The distance to the next band is the least at one k-point, among the states within 0.1 eV of the edge.", "The masses are averaged over magnetic domains.", "Spin–orbit coupling on its heavy atoms can change the masses markedly.", "The moments are held in their order, which a real crystal may have lost at 300 K. Another order, even of nearly the same energy, can halve or double a heavy mass.", "The remaining notes are on the crystal's structure and ground state.", "Without a U, the gap in r²SCAN+rVV10 of a compound with moments on an open d shell can be several times too narrow.", "With spin–orbit coupling a gap in r²SCAN+rVV10 is usually too narrow, so it needn't be nearer the real one than the gap without.", "r²SCAN+rVV10 can choose the wrong magnetic order, or give one to a crystal that really has none."], "caution": "The crystal's structure or ground state is in some doubt; see the notes after the results.", "structure": {"cell": {"a": 4.417, "b": 15.949, "c": 11.675}, "sites": [["Rb", "4c", 0, 0.2534, 0.25], ["Y", "4a", 0, 0, 0], ["Mn", "4c", 0, 0.5383, 0.25], ["Te", "4c", 0, 0.9353, 0.25], ["Te", "8f", 0, 0.3708, 0.5561]], "relaxed_in": "r²SCAN+rVV10", "starting_structure": "a calculated one, made by putting other elements into a structure from the Materials Project or the Crystallography Open Database and relaxing it with the learned potential PET-OMat"}, "values": {"electron_mass_mₑ": 2.0, "electron_masses_by_direction_mₑ": {"along c": 1.4, "along a": 1.4, "along b": 9.6}, "electron_density_of_states_mass_mₑ": 4.7, "effective_density_of_conduction_states_at_300_K_per_cm3": 2.6e+20, "distance_to_the_next_conduction_band_of_its_spin_eV": 0.0, "hole_mass_mₑ": 1.0, "hole_masses_by_direction_mₑ": {"along a": 0.54, "along b": 1.4, "along c": 3.0}, "hole_density_of_states_mass_mₑ": 1.3, "effective_density_of_valence_states_at_300_K_per_cm3": 3.9e+19, "distance_to_the_next_valence_band_of_its_spin_eV": 0.0}, "ground_state": {"method": "r²SCAN+rVV10", "program": "dft", "energy_above_hull_meV_per_atom": 0, "magnetic_order": "antiferromagnetic"}, "notes_on_the_results": {"notes": ["The magnetic cell is twice as large as the crystal's primitive cell. That folds the bands, so the next band can be the same one, brought from another wavevector.", "The remaining notes are on the crystal's structure and ground state.", "The ground state's band edges weren't searched for again with spin–orbit coupling, so its gap with that may be too wide."]}, "run_times": {"this_property": ["r²SCAN+rVV10 single point with band energies, 6 runs (24 atoms, 60 k-points, spin-polarised): from 87 s (bands at 26 k-points) to 16 min (bands at 320 k-points) on 16 vCPUs, summing to 36 min.", "BoltzTraP2, band interpolation and Boltzmann transport (24 atoms, 24 bands, 691 irreducible k-points): 15 s on 4 vCPUs (AMD EPYC).", "Together these used 9.6 vCPU-hours."]}}